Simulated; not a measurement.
{"formula": "BSF", "space_group": "P2_1/m", "property": "refractive index and optical absorption", "method": {"name": "r²SCAN+rVV10 by independent particles, moved to HSE06's gap, without excitons, local fields, phonons or spin–orbit coupling", "program": "dft", "known_error": "In our tests on 54 crystals with direct gaps over 1.2 eV, it missed the refractive index measured below the gap by 3% on average, while Abbe numbers were about a quarter too high, and absorption near the edge was often only half the measured."}, "notes": ["Local fields would lower the index and the absorption most for light polarised perpendicular to its chains.", "Coordinates of k are in the reciprocal axes of the conventional cell.", "The remaining notes are on the crystal's structure and ground state.", "The gap in r²SCAN+rVV10 is typically 20 to 30% too narrow, by our tests."], "structure": {"cell": {"a": 4.895, "b": 3.068, "c": 5.971, "beta": 94.47}, "sites": [["B", "2e", 0.0291, 0.25, 0.3297], ["S", "2e", 0.2141, 0.25, 0.6422], ["F", "2e", 0.1891, 0.25, 0.1585]], "relaxed_in": "r²SCAN+rVV10", "starting_structure": "a calculated one from the Alexandria database"}, "values": {"refractive_index_at_long_wavelengths": 1.9, "electronic_permittivity": 3.61, "refractive_index_at_589_nm": 1.94, "refractive_index_at_589_nm_by_polarisation": {"at 38° from a": 1.8, "at 43° from c": 1.9, "along b": 2.1}, "birefringence_at_long_wavelengths": 0.276, "birefringence_at_589_nm": 0.309, "abbe_number": 34, "onset_of_direct_absorption_at_1_per_μm_eV": 4.65, "onset_above_band_gap_eV": 0.57, "onset_of_direct_absorption_at_10_per_μm_eV": 6.08, "direct_absorption_at_589_nm_per_μm": 0, "efficiency_of_an_ideal_solar_cell_0.5_μm_thick_by_direct_absorption_percent": 0.0}, "ground_state": {"method": "r²SCAN+rVV10", "program": "dft", "energy_above_hull_meV_per_atom": 73, "magnetic_order": "none"}, "notes_on_the_results": {"notes": ["Every transition is moved up by 0.79 eV, which makes the least direct gap 4.18 eV, as in HSE06. The band gap in HSE06 is 4.08 eV, and without phonons nothing is absorbed between the two.", "The transition across r²SCAN+rVV10's least direct gap, at the zone-boundary point k = (0, 0, 0.5), is forbidden or nearly so: its Kane energy 2|p|²/m is under 0.01 eV. The first transition at that point whose mean Kane energy is 1 eV or more lies 2.01 eV higher.", "Direct absorption that is under 1 per μm, but can still matter in a thick piece, begins at the least direct gap of 4.18 eV.", "Some polarisation reaches 1 per μm at 4.60 eV, and at 6.11 eV all of them do, a spread of 1.51 eV. The first polarisation lies along b and the last at 34° from c, 90° apart.", "Up to 11 eV, the mean ε₂, smoothed by 0.1 eV, has peaks of 0.30 at 4.9 eV, 3.1 at 6.3 eV, 4.9 at 7.4 eV and 9.0 at 9.6 eV.", "The onsets share the error of HSE06's gap. In our tests on crystals other than halides to which it gave 4 to 6 eV, HSE06 missed 14 measured band gaps by 0.4 eV on average, nearly always too narrow, and 28 edges of absorption by as much, either way.", "The remaining notes are on the crystal's structure and ground state.", "The crystal lies 73 meV per atom above another structure of this formula, one from our own calculations in space group P3m1, whose strongest bonds, judged by their lengths, form layers."]}, "run_times": {"this_property": ["HSE06 single point with band energies (6 atoms, 72 k-points, bands at 2 k-points): 8 s on 16 vCPUs (AMD EPYC).", "r²SCAN+rVV10 single point with independent-particle optics (6 atoms, 192 k-points, 96-point k-mesh for the optics, 36 bands, k·p interpolation between the k-points): 37 s on 4 vCPUs (AMD EPYC).", "r²SCAN+rVV10 single point with independent-particle optics (6 atoms, 192 k-points, 1 k-point for the optics, 11 empty bands): 9 s on 4 vCPUs (AMD EPYC).", "Together these used 5.2 vCPU-minutes."]}}